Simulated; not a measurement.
{"formula": "C9H14F6N3P", "space_group": "P-1", "property": "electric field gradients and quadrupole couplings", "method": {"name": "r²SCAN+rVV10", "program": "dft", "known_error": "In our tests on 74 crystals, 83 quadrupole couplings of various elements lay typically 10% from the measured ones, and within 25% four times in five, though small ones can be far off."}, "notes": ["The gradients are for atoms at rest. Vzz is the tensor's principal value of largest size. A coupling is the size of eQVzz/h, for the isotope's tabulated quadrupole moment Q (Stone, IAEA, INDC(NDS)-0833, 2021). A site's number counts its element's sites in the structure's order.", "Our tests had no ²H, and no ¹⁴N in a molecule. Where water or a CH₃, NH₃ or NH₄ group turns, a measured coupling is an average, and can be far smaller.", "The remaining notes are on the crystal's structure and ground state.", "In a crystal of molecules, the gap in r²SCAN+rVV10 was typically 35 to 45% narrower than by G₀W₀ in our tests."], "caution": "Some of these results are doubtful; see the notes after them.", "values": {"sites": {"C1": {"Vzz_1e21_V_per_m2": 1.99, "asymmetry": 0.38}, "C2": {"Vzz_1e21_V_per_m2": -4.07, "asymmetry": 0.03}, "C3": {"Vzz_1e21_V_per_m2": -1.35, "asymmetry": 1.0}, "C4": {"Vzz_1e21_V_per_m2": 3.83, "asymmetry": 0.28}, "C5": {"Vzz_1e21_V_per_m2": -2.43, "asymmetry": 0.64}, "C6": {"Vzz_1e21_V_per_m2": -2.49, "asymmetry": 0.51}, "C7": {"Vzz_1e21_V_per_m2": -1.78, "asymmetry": 0.09}, "C8": {"Vzz_1e21_V_per_m2": 4.1, "asymmetry": 0.05}, "C9": {"Vzz_1e21_V_per_m2": 1.6, "asymmetry": 0.14}, "H1": {"Vzz_1e21_V_per_m2": 2.75, "asymmetry": 0.06, "isotope": "2H", "quadrupole_coupling_size_MHz": 0.19, "highest_NQR_line_MHz": 0.145}, "H2": {"Vzz_1e21_V_per_m2": 2.66, "asymmetry": 0.06, "isotope": "2H", "quadrupole_coupling_size_MHz": 0.184, "highest_NQR_line_MHz": 0.141}, "H3": {"Vzz_1e21_V_per_m2": 2.67, "asymmetry": 0.04, "isotope": "2H", "quadrupole_coupling_size_MHz": 0.185, "highest_NQR_line_MHz": 0.14}, "H4": {"Vzz_1e21_V_per_m2": 2.67, "asymmetry": 0.04, "isotope": "2H", "quadrupole_coupling_size_MHz": 0.184, "highest_NQR_line_MHz": 0.14}, "H5": {"Vzz_1e21_V_per_m2": 2.69, "asymmetry": 0.1, "isotope": "2H", "quadrupole_coupling_size_MHz": 0.186, "highest_NQR_line_MHz": 0.144}, "H6": {"Vzz_1e21_V_per_m2": 2.88, "asymmetry": 0.1, "isotope": "2H", "quadrupole_coupling_size_MHz": 0.199, "highest_NQR_line_MHz": 0.154}, "H7": {"Vzz_1e21_V_per_m2": 2.73, "asymmetry": 0.04, "isotope": "2H", "quadrupole_coupling_size_MHz": 0.189, "highest_NQR_line_MHz": 0.143}, "H8": {"Vzz_1e21_V_per_m2": 2.89, "asymmetry": 0.09, "isotope": "2H", "quadrupole_coupling_size_MHz": 0.2, "highest_NQR_line_MHz": 0.155}, "H9": {"Vzz_1e21_V_per_m2": 2.66, "asymmetry": 0.09, "isotope": "2H", "quadrupole_coupling_size_MHz": 0.184, "highest_NQR_line_MHz": 0.142}, "H10": {"Vzz_1e21_V_per_m2": 2.72, "asymmetry": 0.1, "isotope": "2H", "quadrupole_coupling_size_MHz": 0.188, "highest_NQR_line_MHz": 0.146}, "H11": {"Vzz_1e21_V_per_m2": 2.83, "asymmetry": 0.06, "isotope": "2H", "quadrupole_coupling_size_MHz": 0.195, "highest_NQR_line_MHz": 0.149}, "H12": {"Vzz_1e21_V_per_m2": 2.7, "asymmetry": 0.07, "isotope": "2H", "quadrupole_coupling_size_MHz": 0.187, "highest_NQR_line_MHz": 0.143}, "H13": {"Vzz_1e21_V_per_m2": 2.67, "asymmetry": 0.08, "isotope": "2H", "quadrupole_coupling_size_MHz": 0.185, "highest_NQR_line_MHz": 0.142}, "H14": {"Vzz_1e21_V_per_m2": 2.72, "asymmetry": 0.04, "isotope": "2H", "quadrupole_coupling_size_MHz": 0.188, "highest_NQR_line_MHz": 0.143}, "P": {"Vzz_1e21_V_per_m2": 0.14, "asymmetry": 0.61}, "N1": {"Vzz_1e21_V_per_m2": -7.61, "asymmetry": 0.06, "Vzz_axis": "towards a neighbouring C", "isotope": "14N", "quadrupole_coupling_size_MHz": 3.76, "highest_NQR_line_MHz": 2.87}, "N2": {"Vzz_1e21_V_per_m2": -4.85, "asymmetry": 0.05, "Vzz_axis": "at 87° to its shortest bond (to C)", "isotope": "14N", "quadrupole_coupling_size_MHz": 2.4, "highest_NQR_line_MHz": 1.83}, "N3": {"Vzz_1e21_V_per_m2": -4.77, "asymmetry": 0.0, "Vzz_axis": "at 89° to its shortest bond (to C)", "isotope": "14N", "quadrupole_coupling_size_MHz": 2.36, "highest_NQR_line_MHz": 1.77}, "F1": {"Vzz_1e21_V_per_m2": 19.1, "asymmetry": 0.02}, "F2": {"Vzz_1e21_V_per_m2": 19.0, "asymmetry": 0.01}, "F3": {"Vzz_1e21_V_per_m2": 19.2, "asymmetry": 0.02}, "F4": {"Vzz_1e21_V_per_m2": 19.1, "asymmetry": 0.02}, "F5": {"Vzz_1e21_V_per_m2": 19.1, "asymmetry": 0.01}, "F6": {"Vzz_1e21_V_per_m2": 18.9, "asymmetry": 0.01}}}, "structure": {"cell": {"a": 8.34, "b": 8.661, "c": 9.305, "alpha": 74.78, "beta": 66.64, "gamma": 77.41}, "sites": [["C", "2i", 0.0921, 0.2022, 0.2786], ["C", "2i", 0.0773, 0.8547, 0.6288], ["C", "2i", 0.1213, 0.2489, 0.1005], ["C", "2i", 0.3043, 0.2986, 0.0032], ["C", "2i", 0.2977, 0.5012, 0.7553], ["C", "2i", 0.3054, 0.4918, 0.6092], ["C", "2i", 0.3494, 0.2424, 0.7408], ["C", "2i", 0.358, 0.262, 0.4691], ["C", "2i", 0.385, 0.0654, 0.7766], ["H", "2i", 0.0236, 0.3497, 0.0797], ["H", "2i", 0.1041, 0.1477, 0.0609], ["H", "2i", 0.0955, 0.3058, 0.3234], ["H", "2i", 0.1929, 0.1053, 0.3014], ["H", "2i", 0.2625, 0.1776, 0.5089], ["H", "2i", 0.2779, 0.6025, 0.8099], ["H", "2i", 0.2866, 0.0117, 0.7628], ["H", "2i", 0.2899, 0.5835, 0.5103], ["H", "2i", 0.324, 0.4021, 0.0374], ["H", "2i", 0.3358, 0.3601, 0.376], ["H", "2i", 0.382, 0.0216, 0.8981], ["H", "2i", 0.4081, 0.2009, 0.016], ["H", "2i", 0.491, 0.1991, 0.4253], ["H", "2i", 0.5148, 0.0271, 0.6934], ["P", "2i", 0.1751, 0.7282, 0.1748], ["N", "2i", 0.2145, 0.8966, 0.5576], ["N", "2i", 0.325, 0.3454, 0.835], ["N", "2i", 0.3378, 0.3307, 0.6029], ["F", "2i", 0.0256, 0.8707, 0.1437], ["F", "2i", 0.0654, 0.5955, 0.1746], ["F", "2i", 0.0743, 0.7118, 0.3653], ["F", "2i", 0.2784, 0.7418, 0.9837], ["F", "2i", 0.2876, 0.8602, 0.1733], ["F", "2i", 0.3271, 0.5851, 0.2052]], "relaxed_in": "r²SCAN+rVV10", "starting_structure": "a measured one from the Crystallography Open Database"}, "ground_state": {"method": "r²SCAN+rVV10", "program": "dft", "energy_above_hull_meV_per_atom": 149, "magnetic_order": "none"}, "notes_on_the_results": {"notes": ["By Löwdin's projections, N1's p orbital along the axis of Vzz holds 1.49 electrons, and the two across it 1.14 each on average; N2's p orbital along the axis of Vzz holds 1.44 electrons, and the two across it 1.19 each on average; N3's p orbital along the axis of Vzz holds 1.44 electrons, and the two across it 1.19 each on average. These counts move charge from anions to cations, so they compare only between sites with like neighbours, and to about 0.03 electron. In our tests such counts followed large changes of a gradient, but not always those of about 10%.", "Where the asymmetry is near 1, Vzz's sign and axis say little.", "The remaining notes are on the crystal's structure and ground state.", "Its volume ends 9% smaller than in the measured structure from which it began. The calculation leaves out thermal and zero-point expansion."]}, "run_times": {"this_property": ["r²SCAN+rVV10 single point with electric field gradients (66 atoms, 80 k-points): 55 s on 16 vCPUs (Intel Xeon).", "r²SCAN+rVV10 single point (66 atoms, 80 k-points): 80 s on 16 vCPUs (Intel Xeon).", "Together these used 36 vCPU-minutes."]}}